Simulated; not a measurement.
{"formula": "YAl", "space_group": "Pbcm", "property": "Bader charges", "method": {"name": "r²SCAN, with Bader's analysis of the density", "program": "our DFT code", "known_error": "In our tests on over 100 crystals, our DFT code's and VASP's mean charges of an element differed by 0.01 e in the median, and by about 0.3 e at most, in perchlorates, where our DFT code's match a calculation with all the electrons."}, "notes": ["Sites are numbered by element in the order of the structure's list, and are given only where an element's atoms differ by 0.05 e or more.", "A Bader charge is not an oxidation state: in a salt it's usually smaller, and in an alloy it also counts how the atoms share the space.", "Our own script averages the atoms' charges, and gives any maximum of the density on a bond between two like atoms of a non-metal or metalloid to those atoms.", "Electrons between the atoms, as in an electride, count as an atom's unless the density has a maximum there."], "values": {"mean_charges_e": {"Y": 1.35, "Al": -1.35}, "charges_of_unlike_sites_e": {"Al1": -1.05, "Al2": -1.65}, "mean_basin_volumes_Å3": {"Y": 18.5, "Al": 28.6}}, "structure": {"cell": {"a": 5.846, "b": 11.43, "c": 5.638}, "sites": [["Y", "4d", 0.0997, 0.1666, 0.25], ["Y", "4d", 0.3368, 0.4841, 0.25], ["Al", "4c", 0.5685, 0.25, 0], ["Al", "4d", 0.1631, 0.9004, 0.25]], "relaxed_in": "r²SCAN", "starting_structure": "a calculated one from the Alexandria database"}, "ground_state": {"method": "r²SCAN", "program": "our DFT code", "energy_above_hull_meV_per_atom": 0, "magnetic_order": "none"}, "run_times": {"this_property": ["Our DFT code, r²SCAN single point with Bader charges (16 atoms, 216 k-points): 9 s on 16 vCPUs (AMD EPYC)."]}}